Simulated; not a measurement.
{"formula": "TaV", "space_group": "P6_3/mmc", "property": "orbital make-up of the electronic states", "method": {"name": "r²SCAN, with Löwdin's projections of the states", "program": "our DFT code", "known_error": "In our tests on 61 crystals, our DFT code and VASP agreed within 0.05 eV on a centre and 1 point on a share nine times in ten, but another choice of orbitals often changes a share by 10 to 60% of itself, and typically moves a centre by 0.1 eV, or by 0.3 for an early metal's d and 0.7 for a metal's p."}, "notes": ["Our DFT code projects the states on free atoms' orbitals, made orthogonal by Löwdin's method, and our own script averages over energy, so counts and shares are approximate.", "A shell's centre is the mean energy of the middle 80% of its filled states, over all its element's atoms, and its marks are the means around their 10% and 90% points. Its count includes its share of the bonds, so a formally empty shell has one too.", "Energies are from the Fermi level, and states are counted down to −17 eV. A shell may have gaps between its marks, so its centre is a mean and needn't be a level. Weight in a distant band can pull a mark far out, and the centre too.", "Densities of states are of both spins, and are converged to about 5%, except beside narrow peaks and in dips. Those at the Fermi level are averaged over about 0.1 eV, so beside a steep edge they take in its tail.", "The rest of the states lies in shells that aren't named, such as most elements' outer s, or in no orbital, as between the atoms. Most metals' empty p shells aren't projected on, so their neighbours' counts and shares take in part of that weight.", "These states are calculated without spin–orbit coupling, which would split Ta 5d."], "values": {"filled_shells": {"Ta 5d": {"electrons_per_atom": 4.1, "centre_eV": -1.67, "lower_mark_eV": -3.6, "upper_mark_eV": -0.5}, "V 3d": {"electrons_per_atom": 3.9, "centre_eV": -1.34, "lower_mark_eV": -3.3, "upper_mark_eV": -0.3}}, "states_at_the_fermi_level_per_eV_per_atom": 0.64, "mean_states_per_eV_per_atom_in_ranges_from_the_fermi_level": {"−1.5 to 0 eV": 1.71, "−0.3 to 0 eV": 1.16, "0 to 0.3 eV": 0.43, "0 to 1.5 eV": 0.76}, "shares_at_the_fermi_level_percent": {"V 3d": 50, "Ta 5d": 33, "the rest": 17}, "states_at_the_fermi_level_per_eV_per_atom_of_its_element": {"Ta 5d": 0.42, "V 3d": 0.64}}, "structure": {"cell": {"a": 5.143, "c": 8.269}, "sites": [["Ta", "2a", 0, 0, 0], ["Ta", "4f", "1/3", "2/3", 0.0633], ["V", "6h", 0.826, 0.652, 0.25]], "relaxed_in": "r²SCAN", "starting_structure": "a calculated one from the Open Quantum Materials Database"}, "ground_state": {"method": "r²SCAN", "program": "our DFT code", "energy_above_hull_meV_per_atom": 23, "magnetic_order": "none"}, "notes_on_the_results": {"notes": ["Within 1.5 eV of the Fermi level the density of states, per eV and atom and averaged over about 0.1 eV, is highest (2.25) at −1.10 eV. It stays above half of that from −1.78 to −0.12 eV, which reaches beyond those 1.5 eV. Within 1.5 eV of the Fermi level it is lowest (0.42) at +0.20 eV.", "The remaining notes are on the crystal's structure and ground state.", "Spin–orbit coupling takes the ground state's density of states at the Fermi level from 0.64 to 0.50 per eV per atom."]}, "run_times": {"this_property": ["Our DFT code, r²SCAN single point with density of states (12 atoms, 320 k-points, 1,800-point k-mesh for the density of states): 16 s on 16 vCPUs (AMD EPYC)."]}}